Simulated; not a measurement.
{"formula": "CsRhPbH6", "space_group": "P3m1", "property": "relaxed structure and formation energy", "method": {"name": "r²SCAN", "program": "dft", "known_error": "On compounds other than oxides and halides in our tests, it missed measured formation enthalpies by 0.06 eV per atom and volumes by 1.6% on average. Its competing phases and elements may have used any of our builds. Put on one zero, their energies agreed within 0.13 meV per atom in nine of ten, but about one magnetic run in fifty ended in another state."}, "notes": ["A learned potential took the relaxation's first steps, and DFT finished it. No distortion of lower symmetry was looked for, except any that an order of spins or orbitals brings, so the crystal may be unstable against one.", "The values with spin–orbit coupling rest on a further run, with no atom moved. All the others leave it out. In our tests on four compounds of Pb, formation energies lay 0.12 eV per atom below measured enthalpies on average without the coupling, and 0.03 below with it.", "The hull is built from a list of measured and predicted phases of these elements, in the same method. Most of those were relaxed by a learned potential and then loosely by DFT, which in a few left the potential's cell as it was.", "In our tests the cohesive energies of 22 transition metals missed by 0.4 eV per atom on average, and a compound carries its elements' errors in proportion.", "Without spin–orbit coupling, which lowers free atoms of Tl, Pb, Bi and Po, the cohesive energy is too high.", "The formation energy leaves out zero-point energy, which matters with so much hydrogen.", "A label such as H1 counts that element's sites, in the structure's order.", "The formation energy is relative to bcc Cs, fcc Rh, fcc Pb and H₂ molecules.", "Our list of phases has no other structure of this formula, so none was compared.", "The gap in r²SCAN is typically 20 to 30% too narrow, by our tests."], "values": {"formation_energy_eV_per_atom": -0.154, "energy_above_hull_meV_per_atom": 44, "cohesive_energy_eV_per_atom": 2.7, "band_gap_eV": 2.2, "gap_is_direct": false, "least_direct_gap_eV": 2.39, "density_g_per_cm3": 5.29, "volume_Å3_per_atom": 15.67, "magnetic_order": "none", "formation_energy_with_spin_orbit_eV_per_atom": -0.13, "band_gap_with_spin_orbit_eV": 2.11, "least_direct_gap_with_spin_orbit_eV": 2.29, "dimensions_of_bonding": 3, "is_polar": true, "nearest_neighbours_Å": {"Rh–H": 1.63, "Pb–H": 2.33, "Cs–H": 3.02}, "neighbours": {"Cs": "9 H (6 at 3.02 and 3 at 3.08 Å)", "Rh": "6 H (3 at 1.63 and 3 at 1.69 Å) and 3 Pb at 3.05 Å [RhH₆ octahedron]", "Pb": "9 H (3 at 2.33 and 6 at 2.59 Å) and 3 Rh at 3.05 Å", "H1": "1 Rh at 1.63 Å, 2 Pb at 2.59 Å and 1 Cs at 3.08 Å", "H2": "1 Rh at 1.69 Å, 1 Pb at 2.33 Å and 2 Cs at 3.02 Å"}, "shortest_distances_of_other_pairs_Å": {"Cs–Rh": 3.95}, "lowest_mixture_of_other_formulas": [{"formula": "Cs3Rh2H9", "space_group": "P6_3/mmc", "share_of_atoms": 0.518, "formation_energy_eV_per_atom": -0.351, "structure_is_from": "Alexandria"}, {"formula": "H2", "share_of_atoms": 0.333}, {"formula": "RhPb4", "space_group": "P3_121", "share_of_atoms": 0.123, "formation_energy_eV_per_atom": -0.097, "structure_is_by_analogy": true}, {"formula": "RhPb", "space_group": "P-62m", "share_of_atoms": 0.025, "formation_energy_eV_per_atom": -0.156, "structure_is_from": "our own calculations"}], "energy_above_that_mixture_meV_per_atom": 44}, "structure": {"cell": {"a": 5.154, "c": 6.13}, "sites": [["Cs", "1a", 0, 0, 0], ["Rh", "1b", "1/3", "2/3", 0.4228], ["Pb", "1c", "2/3", "1/3", 0.5305], ["H", "3d", 0.183, 0.817, 0.5734], ["H", "3d", 0.485, 0.515, 0.257]], "relaxed_in": "r²SCAN", "before_relaxation": {"source": "a calculated one from the Alexandria database", "space_group": "P3m1", "cell": {"a": 5.151, "c": 6.058}, "sites": [["Cs", "1a", 0, 0, 0], ["Rh", "1b", "1/3", "2/3", 0.4197], ["Pb", "1c", "2/3", "1/3", 0.5341], ["H", "3d", 0.1806, 0.8194, 0.5732], ["H", "3d", 0.4846, 0.5154, 0.2488]]}}, "notes_on_the_results": {"notes": ["Through its 6 H, Rh shares faces with 3 Pb. Through its 9 H, Pb shares faces with 3 Rh, and corners with 6 Pb. That count leaves out Cs.", "The RhPb in the mixture lies 9 meV per atom below a measured form, which is in space group P6/mmm (COD 1537877).", "No moments survive from a start with parallel spins.", "The band gap is indirect, from a point near k = (0.22, 0.22, 0) to L. The least direct gap lies at a point near k = (0, 0.49, 0.22). Here k is in the reciprocal axes of the conventional cell."]}, "run_times": {"relaxation_and_ground_state": ["The learned potential PET-MAD, first guess at the structure, which DFT may not use (9 atoms): 13 s on 4 vCPUs (Intel Xeon).", "r²SCAN single point, 3 runs (9 atoms): from 5 s (4×4×4 k-mesh) to 19 s (288 k-points) on 4 vCPUs (Intel Xeon), summing to 36 s.", "r²SCAN relaxation (9 atoms, 100 k-points, 8 steps): 19 s on 4 vCPUs (Intel Xeon).", "r²SCAN single point with band energies, 3 runs (9 atoms, 100 k-points): from 8 s (bands at 26 k-points) to 18 s (bands at 78 k-points) on 4 vCPUs (Intel Xeon), summing to 36 s.", "r²SCAN+SOC single point with band energies (9 atoms, 4×4×4 k-mesh, bands at 11 k-points): 12 s on 4 vCPUs (Intel Xeon).", "Together these used 7.7 vCPU-minutes."]}}